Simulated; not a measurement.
{"formula": "PdSeO3", "space_group": "C2/m", "property": "band gap", "method": {"name": "HSE06, without phonons or spin–orbit coupling, but for the values that name the coupling", "program": "dft", "known_error": "We have no test on such crystals, and in our tests on nine compounds of Pd, Pt or Ir without moments, none an oxide, fluoride or chloride, HSE06 missed the measured gap by 0.3 eV on average, either way."}, "values": {"band_gap_eV": 2.19, "gap_type": "direct", "valence_top_at": "Γ", "conduction_bottom_at": "Γ", "least_direct_gap_eV": 2.19, "band_gap_with_spin_orbit_eV": 2.17}, "measured": ["Measured on PdSeO3 (P21/m): optical gap 2.71 eV (nanostructure, 2 layers, UV-vis absorption)."], "structure": {"cell": {"a": 6.582, "b": 7.082, "c": 7.017, "beta": 117.35}, "sites": [["Pd", "4e", 0.25, 0.25, 0], ["Se", "4i", 0.1691, 0, 0.3556], ["O", "4i", 0.1136, 0, 0.8655], ["O", "8j", 0.2244, 0.3083, 0.7096]], "relaxed_in": "r²SCAN+rVV10", "starting_structure": "a calculated one from the Materials Project"}, "ground_state": {"method": "r²SCAN+rVV10", "program": "dft", "energy_above_hull_meV_per_atom": 7, "band_gap_eV": 0.73, "magnetic_order": "none"}, "notes_on_the_results": {"notes": ["The gap with spin–orbit coupling is HSE06's, less the 0.02 eV that the coupling takes from the gap in r²SCAN on this structure."]}, "run_times": {"this_property": ["HSE06 single point with band energies (10 atoms, 128 k-points, bands at 2 k-points): 27 s on 16 vCPUs (AMD EPYC).", "r²SCAN single point, 2 runs (10 atoms): 7 s (64 k-points) and 10 s (288 k-points) on 4 vCPUs (AMD EPYC).", "r²SCAN single point with band energies (10 atoms, 144 k-points, bands at 258 k-points): 8 s on 16 vCPUs (AMD EPYC).", "r²SCAN single point with band energies (10 atoms, 144 k-points, bands at 22 k-points): 7 s on 4 vCPUs (AMD EPYC).", "r²SCAN+SOC single point with band energies (10 atoms, 128 k-points, with a search for the band edges over many further k-points): 13 s on 16 vCPUs (AMD EPYC).", "Together these used 14 vCPU-minutes.", "Of these, the runs added for a study of the band edges with spin–orbit coupling (methods run: r²SCAN, r²SCAN+SOC) used 7.2 vCPU-minutes.", "A calculation may also rest on runs that weren't added for it."]}}